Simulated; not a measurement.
{"formula": "K2LiReO4", "space_group": "I-4", "property": "effective masses", "method": {"name": "r²SCAN without spin–orbit coupling or phonons, as the bare bands' conductivity masses, averaged over each edge's carriers at 300 K", "program": "The DFT code and BoltzTraP2 26.3.1"}, "notes": ["A carrier's mass is the harmonic mean over directions.", "The distance to the next band is the least at one k-point, among the states within 0.1 eV of the edge.", "Spin–orbit coupling on its heavy atoms can change the masses markedly.", "Coordinates of k are in the reciprocal axes of the conventional cell.", "The remaining notes are on the crystal's structure and ground state.", "The gap in r²SCAN is typically 20 to 30% too narrow, by our tests."], "caution": "Some of these results are doubtful; see the notes after them.", "values": {"electron_mass_mₑ": 7.1, "electron_masses_by_direction_mₑ": {"in the ab plane": 6.3, "along c": 9.3}, "electron_density_of_states_mass_mₑ": 8.0, "effective_density_of_conduction_states_at_300_K_per_cm3": 5.7e+20, "conduction_bottom_at": "Γ", "distance_to_the_next_conduction_band_eV": 0.22, "hole_mass_mₑ": 7.0, "hole_masses_by_direction_mₑ": {"in the ab plane": 17, "along c": 3.2}, "hole_density_of_states_mass_mₑ": 16, "effective_density_of_valence_states_at_300_K_per_cm3": 1.6e+21, "valence_top_at": "zone-boundary point k = (0.5, 0.5, 0.5)", "distance_to_the_next_valence_band_eV": 2.34}, "structure": {"cell": {"a": 5.934, "c": 7.075}, "sites": [["K", "2a", 0, 0, 0], ["K", "2c", 0, 0.5, 0.25], ["Li", "2b", 0, 0, 0.5], ["Re", "2d", 0, 0.5, 0.75], ["O", "8g", 0.1279, 0.238, 0.6719]], "relaxed_in": "r²SCAN", "starting_structure": "a calculated one from the Alexandria database"}, "ground_state": {"method": "r²SCAN", "program": "dft", "energy_above_hull_meV_per_atom": 71, "magnetic_order": "none"}, "notes_on_the_results": {"notes": ["With spin–orbit coupling the conduction bottom is at a point near k = (0.27, 0.18, 0.02), so the electrons' masses may differ from these."], "on_the_method": {"known_error": "We have no test on bands as narrow as its electrons' and holes', whose masses depend strongly on the functional, and whose real carriers often hop as small polarons."}}, "run_times": {"this_property": ["r²SCAN single point with band energies (8 atoms, 72 k-points, bands at 67 k-points): 12 s on 4 vCPUs (Intel Xeon).", "r²SCAN single point with band energies, 3 runs (8 atoms, 72 k-points): from 9 s to 20 s (both of those: bands at 320 k-points) on 16 vCPUs (Intel Xeon), summing to 45 s.", "BoltzTraP2, band interpolation and Boltzmann transport (8 atoms, 4 bands, 325 irreducible k-points): 7 s on 4 vCPUs (AMD EPYC).", "Together these used 13 vCPU-minutes."]}}